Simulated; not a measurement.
{"formula": "CdAl2SiO6", "space_group": "C2/c", "property": "electric field gradients and quadrupole couplings", "method": {"name": "r²SCAN", "program": "dft", "known_error": "In our tests on 74 crystals, 83 quadrupole couplings of various elements lay typically 10% from the measured ones, and within 25% four times in five, though small ones can be far off."}, "notes": ["The gradients are for atoms at rest. Vzz is the tensor's principal value of largest size. A coupling is the size of eQVzz/h, for the isotope's tabulated quadrupole moment Q (Stone, IAEA, INDC(NDS)-0833, 2021). A site's number counts its element's sites in the structure's order.", "The remaining notes are on the crystal's structure and ground state.", "The gap in r²SCAN is typically 20 to 30% too narrow, by our tests."], "caution": "Some of these results are doubtful; see the notes after them.", "structure": {"cell": {"a": 8.641, "b": 10.502, "c": 5.648, "beta": 115.31}, "sites": [["Cd", "4e", 0, 0.1077, 0.25], ["Al", "8f", 0.1297, 0.4214, 0.1631], ["Si", "4e", 0, 0.8116, 0.25], ["O", "8f", 0.0923, 0.2629, 0.026], ["O", "8f", 0.1215, 0.4435, 0.47], ["O", "8f", 0.1308, 0.0903, 0.6963]], "relaxed_in": "r²SCAN", "starting_structure": "a calculated one from the Alexandria database"}, "values": {"sites": {"Cd": {"Vzz_1e21_V_per_m2": 9.94, "asymmetry": 1.0}, "Al": {"Vzz_1e21_V_per_m2": -1.31, "asymmetry": 0.9, "Vzz_axis": "at 37° to its shortest bond (to O)", "isotope": "27Al", "quadrupole_coupling_size_MHz": 4.66, "highest_NQR_line_MHz": 1.25}, "Si": {"Vzz_1e21_V_per_m2": -2.09, "asymmetry": 0.34}, "O1": {"Vzz_1e21_V_per_m2": -7.16, "asymmetry": 0.74, "isotope": "17O", "quadrupole_coupling_size_MHz": 4.43, "highest_NQR_line_MHz": 1.22}, "O2": {"Vzz_1e21_V_per_m2": 3.01, "asymmetry": 0.57, "isotope": "17O", "quadrupole_coupling_size_MHz": 1.86, "highest_NQR_line_MHz": 0.528}, "O3": {"Vzz_1e21_V_per_m2": 3.71, "asymmetry": 0.58, "isotope": "17O", "quadrupole_coupling_size_MHz": 2.3, "highest_NQR_line_MHz": 0.652}}}, "ground_state": {"method": "r²SCAN", "program": "dft", "energy_above_hull_meV_per_atom": 70, "magnetic_order": "none"}, "notes_on_the_results": {"notes": ["By Löwdin's projections, Al's p orbital along the axis of Vzz holds 0.40 electrons, and the two across it 0.41 each on average. These counts move charge from anions to cations, so they compare only between sites with like neighbours, and to about 0.03 electron. In our tests an imbalance of under 0.2 electron followed the gradient poorly.", "Where the asymmetry is near 1, Vzz's sign and axis say little."]}, "run_times": {"this_property": ["r²SCAN single point with electric field gradients (20 atoms, 175 k-points): 10 s on 16 vCPUs (Intel Xeon).", "r²SCAN single point (20 atoms, 175 k-points): 5 s on 16 vCPUs (AMD EPYC).", "Together these used 4.0 vCPU-minutes."]}}